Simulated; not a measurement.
{"formula": "Tl2LaPuSe4", "space_group": "P2/m", "property": "magnetic ground state among collinear orders", "method": {"name": "r²SCAN+rVV10", "program": "dft", "known_error": "On compounds of Ce, Yb and the actinides in our tests, it told rightly whether a magnet has a net moment or is an antiferromagnet in 29 of 41, and gave moments to 30 of 43 that have no magnetic order."}, "notes": ["The moments are spins alone, and a site's is that within a sphere whose radius is about 0.4 of its atom's shortest bond.", "A label such as Se2 counts that element's sites, in the structure's order.", "The values with spin–orbit coupling rest on a further run, with no atom moved and the spins started along c. All the others leave it out. A small change in an actinide's spin doesn't show that the coupling matters little.", "A partly filled 5f shell has several states in r²SCAN, and a calculation can end in one that is up to 0.1 eV per atom above the lowest, with another gap and another ranking of the magnetic orders.", "The moments on plutonium are the spins alone, without the orbital moment, which opposes the spin and is usually as large or larger. The real moments on plutonium, and their order, may be quite different, or they may vanish. With five 5f electrons plutonium's real moment is about 1 μB at most, and with six it is zero, so a larger spin here doesn't mean a larger real moment.", "r²SCAN puts the filled 5f levels of plutonium too high and the empty ones too low, so the real gap may be much wider than r²SCAN's."], "caution": "Some of these results are doubtful; see the notes after them.", "structure": {"cell": {"a": 7.507, "b": 4.315, "c": 8.002, "beta": 108.16}, "sites": [["Tl", "1a", 0, 0, 0], ["Tl", "1e", 0.5, 0.5, 0], ["La", "1f", 0, 0.5, 0.5], ["Pu", "1g", 0.5, 0, 0.5], ["Se", "2m", 0.2439, 0, 0.7135], ["Se", "2n", 0.2696, 0.5, 0.2901]], "relaxed_in": "r²SCAN+rVV10", "starting_structure": "a calculated one from the Alexandria database"}, "values": {"magnetic_order": "antiferromagnetic", "kind_of_order_is_decided_in_this_method": true, "net_moment_μB_per_formula_unit": 0.0, "site_moments_μB": {"Pu": [4.84, -4.84], "Se2": [0.05, -0.05]}, "with_spin_orbit": {"sizes_of_spin_moments_μB": {"Pu": 4.67}}, "without_it_on_the_same_k_points": {"sizes_of_spin_moments_μB": {"Pu": 4.84}}}, "ground_state": {"method": "r²SCAN+rVV10", "program": "dft", "energy_above_hull_meV_per_atom": 1}, "notes_on_the_results": {"notes": ["By their coarse meshes of k-points, the list's energies can be several meV off.", "Spins are parallel out to 4.32 Å, and opposed in all of the Pu–Pu pairs at 7.51 Å and in none at 8.00 Å. The spins form alternating (100) layers, 7.1 Å apart.", "This is the lowest state found from ten collinear starts. The list's distances and energies, per Pu, are from rougher runs with fewer k-points, on the structure relaxed from parallel spins. With the full k-points, and relaxed only where that promised a gain, this state lies 1.6 meV per Pu below parallel spins. Relaxing this order promised next to no gain, so its structure is the one to which the parallel start relaxed. The list leaves out further states, from +3.9 up."]}}